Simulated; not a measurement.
{"formula": "NaCu2NbS4", "space_group": "Ama2", "property": "piezoelectric response", "method": {"name": "r²SCAN, from the Berry phases and stresses of strained cells, the Born charges and the vibrations at Γ, at 0 K", "program": "dft", "known_error": "In our tests of r²SCAN on three crystals like wurtzite, d₃₃ was 2 to 20% from the measured one, and a soft crystal's coefficients, or those whose electrons' and atoms' parts largely cancel, can be much further off."}, "notes": ["The coefficients are the independent ones of one domain, in Voigt's notation, with x along a and y in the plane of a and b. e is for a held strain, and d for a free crystal. Both change sign in the inverted crystal.", "The remaining notes are on the crystal's structure and ground state.", "r²SCAN puts Cu's and Ag's filled d levels too high, so such a compound's gap is typically 0.6 to 1.1 eV too narrow, and can close."], "caution": "Some of these results are doubtful; see the notes after them.", "values": {"largest_longitudinal_e_C_per_m2": null, "largest_longitudinal_d_pC_per_N": null, "largest_shear_d_pC_per_N": null, "size_of_hydrostatic_d_pC_per_N": null, "largest_longitudinal_g_mV_m_per_N": null, "largest_thickness_coupling_k2_percent": null, "largest_shear_thickness_coupling_k2_percent": null, "largest_clamped_film_e31f_C_per_m2": null, "largest_harvesting_figure_GPa": null, "e_C_per_m2": null, "d_pC_per_N": null}, "structure": {"cell": {"a": 7.526, "b": 18.361, "c": 5.542}, "sites": [["Na", "4b", 0.25, 0.171, 0], ["Cu", "4a", 0, 0, 0.0813], ["Cu", "4b", 0.25, 0.3971, 0.0673], ["Nb", "4b", 0.25, 0.3896, 0.5653], ["S", "4b", 0.25, 0.2936, 0.3066], ["S", "4b", 0.25, 0.4958, 0.3324], ["S", "8c", 0.0045, 0.3962, 0.8142]], "relaxed_in": "r²SCAN", "starting_structure": "a calculated one from the Materials Project"}, "ground_state": {"method": "r²SCAN", "program": "dft", "energy_above_hull_meV_per_atom": 24, "magnetic_order": "none"}, "notes_on_the_results": {"notes": ["No reliable coefficients were found. With the atoms free, the lowest eigenvalue of the elastic constants, which counts a shear's constant twice, is −1193.1 GPa, and still −72.4 GPa with the vibrations and strains stiffened by their likely error, so in this method the structure is mechanically unstable. The lowest eigenvalue belongs to the strain ε₅, with x along a and y in the plane of a and b. What the strained cells gave in r²SCAN follows. Those numbers are for a cell that is held in this shape, and don't count as results. Elastic constants, with the atoms free and no field: C₁₁ = 27.5, C₁₂ = 7.4, C₁₃ = −0.1, C₂₂ = 14.2, C₂₃ = 0.1, C₃₃ = 74.6, C₄₄ = −5.6, C₅₅ = −597 and C₆₆ = 6.6 GPa. Piezoelectric stress coefficients, with x along a and y in the plane of a and b: e₁₅ = 28.77, e₂₄ = 0.62, e₃₁ = 0.34, e₃₂ = 0.38 and e₃₃ = 0.38 C/m².", "The lowest vibration at Γ, at 7 cm⁻¹, is too near zero to tell whether the crystal would distort."]}, "run_times": {"this_property": ["r²SCAN DFPT Γ-point phonons, permittivity and Born charges with their ground state (16 atoms, 48 k-points, further k-points of its own for the field's response): 2.0 min on 16 vCPUs (Intel Xeon).", "r²SCAN DFPT Γ-point phonons with their ground state (16 atoms, 162 k-points): 4.1 min on 16 vCPUs (Intel Xeon).", "r²SCAN single point with Berry-phase polarisation, 7 runs (16 atoms, 180 k-points): 26 to 48 s each on 16 vCPUs (Intel Xeon), summing to 3.9 min.", "Together these used 2.7 vCPU-hours."]}}